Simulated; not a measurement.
{"reaction": "BH3 → BH2 + H", "what": "Loss of H from borane as a radical, in the gas", "about": "Each species is calculated as one uncharged molecule in vacuum, in its lowest form found, whatever its form in a real solid, liquid or vapour. Molecules are chosen to fill series, and some have never been made.", "series": ["Loss of H from MH3 as a radical, in the gas", "Loss of X from BH2X as a radical, in the gas", "Loss of X from BX3 as a radical, in the gas", "Loss of H from BH2Z as a radical, in the gas", "Loss of H from BHZ2 as a radical, in the gas", "Loss of H from BHₙMe₃₋ₙ as a radical, in the gas", "Loss of H from BHₙF₃₋ₙ as a radical, in the gas", "Loss of H from BHₙI₃₋ₙ as a radical, in the gas", "Loss of H from BHₙ(NMe2)₃₋ₙ as a radical, in the gas", "Loss of H from BHₙCl₃₋ₙ as a radical, in the gas", "Loss of H from BHₙEt₃₋ₙ as a radical, in the gas", "Loss of H from BHₙBr₃₋ₙ as a radical, in the gas", "Loss of H from BHₙ as a radical, in the gas"], "method": {"program": "The DFT code, in Gaussian basis sets, with all electrons and scalar relativity (X2C).", "structures": "Shapes, conformers and spins were searched with the learned potential OrbMol-v2. The lowest few of each spin were then relaxed in PBE0-D3(BJ), which also gave the harmonic vibrations. That used x2c-TZVPPall on C and H, and the energies' basis on other atoms.", "energies": "Single points on those structures, each with a search for lower electronic states, in x2c-TZVPPall (quadruple zeta from K on) with added diffuse functions, and with no counterpoise correction. Open shells are unrestricted, and so is a singlet where that lowers it. Each species has the spin that is lowest in ωB97M-V, which is the main method. ωB97M(2) is a double hybrid.", "CCSD(T)": "On restricted Hartree–Fock orbitals, in x2c-TZVPPall, plus MP2's change on going to x2c-QZVPPall with added diffuse functions. Hf to Hg instead have cc-pwCVTZ-PP and cc-pwCVQZ-PP, with core potentials. The valence is correlated, with any shells just under it, and the rest is frozen. It isn't extrapolated to a complete basis.", "thermal_terms": "An ideal gas at 1 bar, of rigid rotors with PBE0-D3(BJ)'s unscaled harmonic vibrations. The entropy of modes under about 100 cm⁻¹ is damped by Grimme's formula. Only one conformer counts, so entropies and free energies of floppy molecules are rough. All the methods share these terms, and the spin–orbit shift.", "charges_and_bond_orders": "Intrinsic charges and spin populations come from the DFT code's own form of intrinsic atomic orbitals, and bond orders are Wiberg–Mayer indices in similar orbitals.", "spin_orbit_coupling": "Only degenerate radicals' first-order lowering is counted, from their PBE0 orbitals, or for a free atom from the DFT code's built-in PBE atom."}, "check_against_measurements": "This reaction counts as unchecked, as the check had too few cases like it. On 36 measured main-group bond enthalpies (nearly all to H, halogens or alkyls, and none of them to Ga or In), ωB97M-V is off by a mean of 10 kJ/mol (3.1%), and passes the marks that were set beforehand.", "check_of_the_search": "Of 139 random reactions that were searched again, with 2.5 times the effort and other random starts, 0 of 263 species and 2 of 32 saddles came out over 4 kJ/mol lower. The largest fall in a barrier was 41 kJ/mol (13%). The reaction enthalpies moved by a mean of 0.1 kJ/mol (0.04%). That leaves out 1 whose repeat hadn't ended.", "products_less_reactants": {"enthalpy_at_298_K_kJ_per_mol": {"ωB97M-V": 444.8, "PBE0-D3(BJ)": 423.9, "r²SCAN-D4": 421.3, "ωB97M(2)": 441.0, "CCSD(T)": 438.9}, "agreement": "The 5 values agree on its sign. They span 23 kJ/mol, or 5% of ωB97M-V's.", "its_parts_kJ_per_mol": {"ωB97M-V electronic energy": 469.5, "spin–orbit shift": 0.0, "PBE0-D3(BJ) zero-point energy": -30.9, "heating to 298 K": 6.2}, "PBE0-D3(BJ)_entropy_at_298_K_J_per_mol_K": 120, "ωB97M-V_Gibbs_energy_at_1_bar_kJ_per_mol": {"298 K": 409, "500 K": 384, "700 K": 357}, "D3(BJ)_dispersion's_part_of_PBE0's_value_kJ_per_mol": 0.5}, "the_broken_bond_in_PBE0-D3(BJ)": {"ligand": "H", "distances_Å": {"B–H": 1.193}, "bond_order": 1.0, "relaxed_force_constant_N_per_m": 381, "ligand's_intrinsic_charge_e": 0.03, "ligand's_Bader_charge_e": -0.63, "electronic_energy_to_part_the_unrelaxed_fragments_kJ_per_mol": 451, "their_relaxation_afterwards_kJ_per_mol": {"the rest": -3, "the ligand": 0}}, "ceilings_on_the_rate": {"method": "A rough ceiling, as no path was searched: the equilibrium constant, times the rate at which the two products would rejoin if every collision of hard spheres 5 Å across did so, and at most kT/h. A barrier to rejoining, a change of spin or the need to line up makes the real rate lower, perhaps by powers of ten. It's the forward rate alone, in the high-pressure limit, so a small molecule at a reactor's pressure can be far slower, and a surface far faster. The rates aren't checked against measurements, and an error of 10 kJ/mol changes one 8-fold at 300 °C. The methods share their entropies, whose error can be tenfold too, and isn't in the spread.", "200 °C": {"log10_of_the_rate_per_s": {"ωB97M-V": -32.1, "PBE0-D3(BJ)": -29.8, "r²SCAN-D4": -29.5, "ωB97M(2)": -31.7, "CCSD(T)": -31.5}, "spread_across_methods_in_powers_of_ten": 2.6, "in_ωB97M-V": {"set_by": "the products' parting", "ΔH_kJ_per_mol": 448, "log10_of_the_prefactor_of_exp(−ΔH/RT)_per_s": 17.3}}, "300 °C": {"log10_of_the_rate_per_s": {"ωB97M-V": -23.5, "PBE0-D3(BJ)": -21.6, "r²SCAN-D4": -21.4, "ωB97M(2)": -23.2, "CCSD(T)": -23.0}, "spread_across_methods_in_powers_of_ten": 2.1, "in_ωB97M-V": {"set_by": "the products' parting", "ΔH_kJ_per_mol": 449, "log10_of_the_prefactor_of_exp(−ΔH/RT)_per_s": 17.4}}, "400 °C": {"log10_of_the_rate_per_s": {"ωB97M-V": -17.5, "PBE0-D3(BJ)": -15.9, "r²SCAN-D4": -15.7, "ωB97M(2)": -17.2, "CCSD(T)": -17.0}, "spread_across_methods_in_powers_of_ten": 1.8, "in_ωB97M-V": {"set_by": "the products' parting", "ΔH_kJ_per_mol": 450, "log10_of_the_prefactor_of_exp(−ΔH/RT)_per_s": 17.5}}}, "species": [{"species": "BH3", "name": "borane", "formula": "H3B", "spin": "singlet", "starts_relaxed": {"by the learned potential": 16, "by DFT, until clearly higher": 3}, "in_PBE0-D3(BJ)": {"bonds_to_the_centre": [{"ligand": "H", "count": 3, "distances_Å": {"B–H": 1.193}, "bond_order": 1.0, "relaxed_force_constant_N_per_m": 381, "ligand's_intrinsic_charge_e": 0.03}], "angles_degrees": {"H–B–H": [120]}, "centre's_charge_e": {"intrinsic": -0.08, "Bader": 1.89}, "dipole_moment_D": 0.0, "highest_filled_level_eV": -9.92, "orbital_gap_eV": 7.94, "zero_point_energy_kJ_per_mol": 68.6, "entropy_at_298_K_J_per_mol_K": 188, "strongest_harmonic_infrared_bands_[cm⁻¹,km/mol]": [[1148, 78], [1192, 23], [2695, 246]], "atoms_Å": "B 0.000 0.000 0.000; H 0.316 -0.720 -0.897; H -0.012 1.182 -0.160; H -0.305 -0.462 1.056"}}, {"species": "BH2", "name": "boron dihydride", "formula": "H2B", "spin": "doublet", "⟨S²⟩_in_ωB97M-V": 0.751, "starts_relaxed": {"by the learned potential": 8, "by DFT, until clearly higher": 3}, "in_PBE0-D3(BJ)": {"bonds_to_the_centre": [{"ligand": "H", "count": 2, "distances_Å": {"B–H": 1.191}, "bond_order": 1.0, "relaxed_force_constant_N_per_m": 385, "ligand's_intrinsic_charge_e": 0.03}], "angles_degrees": {"H–B–H": [129]}, "centre's_charge_e": {"intrinsic": -0.07, "Bader": 1.27}, "centre's_intrinsic_spin_population": 1.02, "dipole_moment_D": 0.5, "highest_filled_level_eV": -6.16, "orbital_gap_eV": 3.82, "zero_point_energy_kJ_per_mol": 37.8, "entropy_at_298_K_J_per_mol_K": 194, "strongest_harmonic_infrared_bands_[cm⁻¹,km/mol]": [[978, 8], [2583, 14], [2755, 93]], "atoms_Å": "B 0.000 0.000 0.000; H -1.164 -0.142 0.206; H 0.718 -0.601 -0.736"}}, {"species": "H", "name": "hydrogen atom", "formula": "H", "smiles": "[H]", "spin": "doublet", "⟨S²⟩_in_ωB97M-V": 0.75}], "run_times": ["search over shapes, conformers and spins, with the learned potential OrbMol-v2, 2 runs (3 to 4 atoms): 11 to 13 s each on 4 vCPUs (AMD EPYC, Intel Xeon).", "PBE0-D3(BJ) relaxations and vibrations, in the DFT code, 3 runs (1 to 4 atoms): 4 to 30 s each on 4 vCPUs (AMD EPYC, Intel Xeon).", "single points in four functionals, with PBE0's charges and bond orders, in the DFT code, 3 runs (1 to 4 atoms): 7 to 19 s each on 4 vCPUs (AMD EPYC, Intel Xeon).", "CCSD(T) in a triple-zeta basis, and MP2 in a quadruple-zeta one, in the DFT code, 3 runs (1 to 4 atoms): 2 to 8 s each on 4 vCPUs (AMD EPYC).", "PBE0-D3(BJ) single points of the two unrelaxed fragments, in the DFT code (3 atoms): 6 s on 4 vCPUs (AMD EPYC)."]}